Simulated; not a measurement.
{"formula": "Ca(N2H4)2(BH4)2", "space_group": "C2/m", "property": "band gap under pressure", "method": {"name": "r²SCAN+rVV10, from cells of slightly less and more volume with the shape and atoms relaxed, at 0 K", "program": "dft", "known_error": "In our tests of r²SCAN on nine mostly stiff crystals without moments, the gap's dE/d ln V was on average 1.0 eV from the measured one and its dE/dP 7 meV per GPa, though a soft crystal's error per GPa can be many times that."}, "notes": ["Its molecules, chains or layers are only weakly bound to one another, so the modulus, and any slope per GPa, is rough.", "The remaining notes are on the crystal's structure and ground state.", "The gap in r²SCAN+rVV10 is typically 20 to 30% too narrow, by our tests."], "caution": "Some of these results are doubtful; see the notes after them.", "values": {"gap_slope_with_pressure_meV_per_GPa": -10.6, "gap_slope_with_log_volume_eV": 0.22, "least_direct_gap_slope_with_log_volume_eV": 0.35, "hydrostatic_bulk_modulus_GPa": 20.6}, "structure": {"cell": {"a": 9.799, "b": 8.539, "c": 4.561, "beta": 109.42}, "sites": [["Ca", "2a", 0, 0, 0], ["B", "4i", 0.2877, 0, 0.0165], ["N", "8j", 0.0479, 0.2095, 0.4087], ["H", "4i", 0.2923, 0, 0.7516], ["H", "4i", 0.4087, 0, 0.2072], ["H", "8j", 0.0456, 0.3181, 0.3124], ["H", "8j", 0.1493, 0.1949, 0.5643], ["H", "8j", 0.224, 0.118, 0.0556]], "relaxed_in": "r²SCAN+rVV10", "starting_structure": "a calculated one from the Materials Cloud three-dimensional crystals database, as copied in the data set Massive Atomic Diversity"}, "ground_state": {"method": "r²SCAN+rVV10", "program": "dft", "energy_above_hull_meV_per_atom": 180, "band_gap_eV": 6.18, "magnetic_order": "none"}, "notes_on_the_results": {"notes": ["With 2% less and more volume (steps of 0.02 in ln V), and the shape and atoms relaxed, the pressure changes by +0.43 and −0.39 GPa, which is a bulk modulus of 20.6 GPa. Each 1% of volume changes a by 0.39%, b by 0.24% and c by 0.38%, and the angles too.", "The r²SCAN+rVV10 gap changes by −3 meV when squeezed and by +5 meV when stretched, so dE/d ln V is 0.22 eV and dE/dP is −10.6 meV per GPa.", "The least direct gap changes by −7 meV when squeezed and by +7 meV when stretched, so its dE/d ln V is 0.35 eV and its dE/dP is −17.0 meV per GPa.", "A slope of under 1 eV in the volume is within the method's error, so even its sign is unsure."]}, "run_times": {"this_property": ["r²SCAN+rVV10 relaxation in a fixed cell, 9 runs (23 atoms, 256 k-points): from 9 s (1 step) to 26 s (7 steps) on 16 vCPUs, summing to 2.4 min.", "r²SCAN+rVV10 single point with band energies, 3 runs (23 atoms, bands at 70 k-points): from 7 s (60 k-points) to 7 s (48 k-points) on 16 vCPUs (AMD EPYC), summing to 21 s.", "Together these used 44 vCPU-minutes."]}}